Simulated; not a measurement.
{"formula": "Zr5Ru4Ga", "space_group": "P4/mmm", "property": "plasma frequency and Fermi velocity", "method": {"name": "r²SCAN", "program": "The DFT code and BoltzTraP2 26.3.1", "known_error": "In our tests on 28 metals, its plasma frequencies missed the measured ones by 13% in the median and were mostly too high, most of all in the magnets Fe and FeSn, at 1.7 and 2.6 times the measured."}, "notes": ["BoltzTraP2 interpolated the bands from 768 irreducible k-points. The sums over the Fermi surface are at 300 K, without spin–orbit coupling. The plasma frequency is Drude's, unscreened. All electrons are taken to have one mean free path λ, which isn't calculated. Correlations that make electrons heavier are left out."], "structure": {"cell": {"a": 3.268, "c": 16.481}, "sites": [["Zr", "1a", 0, 0, 0], ["Zr", "2g", 0, 0, 0.1969], ["Zr", "2g", 0, 0, 0.3924], ["Ru", "2h", 0.5, 0.5, 0.0983], ["Ru", "2h", 0.5, 0.5, 0.2955], ["Ga", "1d", 0.5, 0.5, 0.5]], "relaxed_in": "r²SCAN", "starting_structure": "a calculated one from the Alexandria database"}, "values": {"plasma_frequency_eV": 2.8, "rms_fermi_velocity_1e5_m_per_s": 3.34, "resistivity_times_mean_free_path_1e-16_ohm_m2": 23.0, "lowest_plasma_frequency_eV": 2.44, "highest_plasma_frequency_eV": 2.96, "resistivity_times_mean_free_path_along_best_axis_1e-16_ohm_m2": 22.1, "resistivity_times_mean_free_path_along_worst_axis_1e-16_ohm_m2": 25.0}, "ground_state": {"method": "r²SCAN", "program": "dft", "energy_above_hull_meV_per_atom": 65, "magnetic_order": "none"}, "notes_on_the_results": {"notes": ["The plasma frequency is 2.96 eV in the ab plane and 2.44 along c, with a root mean square of 2.80. On their own k-mesh, these sums have 0.47 states per eV and atom at the Fermi level.", "The resistivity times λ is 22.1 × 10⁻¹⁶ Ω m² in the ab plane and 25.0 along c, with a harmonic mean of 23.0."]}, "run_times": {"this_property": ["r²SCAN single point with band energies (10 atoms, 288 k-points, bands at 56 k-points): 17 s on 4 vCPUs (AMD EPYC).", "r²SCAN single point with band energies, 6 runs (10 atoms, 288 k-points): from 10 s (bands at 128 k-points) to 32 s (bands at 768 k-points) on 16 vCPUs, summing to 1.8 min.", "BoltzTraP2, band interpolation and Boltzmann transport, 4 runs (10 atoms, 10 bands): from 5 s (56 irreducible k-points) to 7 s (768 irreducible k-points) on 4 vCPUs (AMD EPYC), summing to 23 s.", "Together these used 31 vCPU-minutes."]}}